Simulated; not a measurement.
{"formula": "Pd2HfGa", "space_group": "Fm-3m", "property": "relaxed structure and ground state", "method": {"name": "BEEF-vdW", "program": "VASP 6.6.1", "in_general": "The crystal is relaxed with density functional theory in VASP, a plane-wave PAW code, using BEEF-vdW, a nonlocal van der Waals functional that was trained on molecules, solids and surfaces, with spin. DFT starts from a learned potential's guess (PET-MAD or PET-OMat) where that lies near the starting structure, and from the starting structure too where the guess goes far. A few collinear magnetic orders are tried wherever a moment survives, and the relaxation keeps the starting symmetry unless such an order lowers it. All this is at 0 K, for perfectly ordered crystals, without zero-point energy, spin–orbit coupling or a Hubbard U. VASP gives the energies, forces and stresses, and our own optimiser moves the atoms and the cell, with the stress corrected for the finite cutoff."}, "values": {"volume_Å3_per_atom": 16.83, "density_g_per_cm3": 11.37, "formation_energy_eV_per_atom": -0.682, "band_gap_eV": 0.0, "magnetic_order": "none"}, "structure": {"cell": {"a": 6.457}, "sites": [["Pd", "8c", 0.25, 0.25, 0.25], ["Hf", "4a", 0, 0, 0], ["Ga", "4b", 0.5, 0.5, 0.5]], "relaxed_in": "BEEF-vdW", "starting_structure": "a calculated one from the Alexandria database", "before_relaxation": {"space_group": "Fm-3m", "cell": {"a": 6.421}, "sites": [["Pd", "8c", 0.25, 0.25, 0.25], ["Hf", "4a", 0, 0, 0], ["Ga", "4b", 0.5, 0.5, 0.5]]}}, "notes_on_the_results": {"notes": ["Relaxed Pd₂HfGa: space group Fm-3m, 4 atoms in the primitive cell, 16.83 Å³ per atom, 11.37 g/cm³", "Neighbours: Pd has 4 Hf at 2.80 Å, 4 Ga at 2.80 Å and 6 Pd at 3.23 Å. Hf has 8 Pd at 2.80 Å and 6 Ga at 3.23 Å. Ga has 8 Pd at 2.80 Å and 6 Hf at 3.23 Å.", "Formation energy: −0.682 eV per atom, from fcc Pd (space group Fm-3m, ferromagnetic in BEEF-vdW, unlike the real metal), hcp Hf (space group P6_3/mmc) and α-Ga (space group Cmce).", "Magnetism: no moments. No lower state came from starting with parallel spins.", "Band gap (BEEF-vdW): none, so it is a metal. The density of states at the Fermi level, averaged over about 0.1 eV, is 0.60 per eV per atom."]}, "run_times": {"this_calculation": ["The learned potential PET-MAD, first guess at the structure, which DFT may not use (4 atoms): 13 s on 4 vCPUs (Intel Xeon).", "VASP, BEEF-vdW single point, 3 runs (4 atoms, light settings): from 15 s (7×7×7 k-mesh) to 31 s (7×7×7 k-mesh, spin-polarised) on 16 vCPUs (Intel Xeon), summing to 68 s.", "The learned potential PET-OMat, finite-difference Hessian to precondition DFT's relaxation, 2 runs (4 atoms): 8 to 9 s each on 4 vCPUs (Intel Xeon).", "VASP, BEEF-vdW relaxation, 2 runs (4 atoms, 3 steps): 48 s (7×7×7 k-mesh) and 1.7 min (12×12×12 k-mesh) on 16 vCPUs (Intel Xeon).", "VASP, BEEF-vdW single point with band energies (4 atoms, 9×9×9 k-mesh, bands at 72 k-points): 42 s on 16 vCPUs (Intel Xeon).", "Together these used 72 vCPU-minutes."]}}